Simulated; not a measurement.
{"formula": "SrHfO3", "space_group": "Pnma", "property": "point defect", "of": {"defect": "Nb on Hf's site"}, "method": {"name": "r²SCAN supercell at one k-point, searched from several starting structures in PBEsol, relaxed in VASP, given its energies by single points in our DFT code, corrected for its size, and set against HSE06's band edges, with VASP's changes of energy in a larger supercell of 200 atoms", "program": "VASP 6.6.1 for the supercells' structures, with our DFT code for their energies, our DFT code for the band edges and the permittivity, and pydefect 0.10.1 for the correction", "known_error": "Twenty donors' levels were 0.15 eV from measured ones on average, but the seven deeper than 0.1 eV were 0.4 off and the worst 1.4; formation energies were 0.5 eV off for Schottky and Frenkel pairs, nearly all in halides, and a like calculation of neutral oxygen vacancies was 0.8 eV off; those tests had no larger supercell. All those tests but the oxygen vacancies' had VASP's energies for the supercells, and not our DFT code's. The cells weren't relaxed again in our DFT code, which would usually change the energies only slightly. A capture's relaxation and emission peak are more sensitive to that."}, "notes": ["Charges from +1 to −3 were calculated, in a supercell of 80 atoms whose images lie 11.5 Å apart. There, at one mean-value k-point, away from Γ, VASP relaxed 28 defect structures with PBEsol, and then, with r²SCAN, the best at each charge that the defect held. A relaxation stops, often at its first step in the second functional, once it is predicted to gain under 4 meV more in the first or 8 meV in the second, and that gain is counted. One that runs out of steps may have up to 50 meV left. The size correction (after Kumagai and Oba) uses a static permittivity of 27 to 31 by axis.", "Each charge's spin was chosen at a k-point that splits degenerate levels, and in PBEsol unless another came close there, so a higher one may be the true one. Only the nearest neighbours are listed, so longer bonds may be left out. HSE06 often makes so wide a gap too narrow, by a few tenths of an eV or, in the widest, by over 2 eV, so levels may lie further from one edge or both than is given, and one just inside the true gap may be missed. The edges' error also passes into the formation energies of charged states, and of those with a shallow or localised carrier.", "The remaining notes are on the crystal's structure and ground state.", "The gap in r²SCAN is typically 20 to 30% too narrow, by our tests.", "With spin–orbit coupling a gap in r²SCAN is usually too narrow, so it needn't be nearer the real one than the gap without."], "caution": "Some of these results are doubtful; see the notes after them.", "values": {"host_band_gap_eV": 5.86, "stable_charges": [1, 0, -1, -2], "further_charges_may_be_stable": true, "transition_levels": [{"charges": "+1/0", "above_valence_band_eV": 4.49, "below_conduction_band_eV": 1.37}, {"charges": "0/-1", "above_valence_band_eV": 4.89, "below_conduction_band_eV": 0.97}, {"charges": "-1/-2", "above_valence_band_eV": 5.38, "below_conduction_band_eV": 0.48}], "formation_energy_with_fermi_level_at_valence_band_top_eV": {"+1": -3.97, "0": 0.52, "-1": 5.4, "-2": 10.78, "-3": 17.48}, "formation_energy_with_fermi_level_in_mid_gap_eV": -1.05, "growth_for_these_energies": {"favours_the_defect": "most", "chemical_potentials_from_elements_at_0_K_eV": {"Nb": -0.12, "Hf": -2.9}, "in_equilibrium_with": ["solid SrNbO₃ from the Materials Project"]}, "unpaired_electrons": {"+1": 0, "0": 1, "-1": 2, "-2": 3}, "capture_of_a_carrier": {"charge_before": 0, "captures": "hole", "zero_phonon_line_eV": 4.49, "relaxation_energy_eV": 1.04, "mean_phonon_energy_meV": 83, "huang_rhys_factor": null, "classical_barrier_to_nonradiative_capture_eV": null, "emission_peak_if_radiative_eV": 3.44, "emission_width_at_300_K_eV": 0.72}}, "structure": {"cell": {"a": 5.798, "b": 8.164, "c": 5.768}, "sites": [["Sr", "4c", 0.0264, 0.25, 0.4943], ["Hf", "4a", 0, 0, 0], ["O", "4c", 0.4849, 0.25, 0.5694], ["O", "8d", 0.2176, 0.5365, 0.7175]], "relaxed_in": "r²SCAN", "starting_structure": "a calculated one from the Materials Project"}, "ground_state": {"method": "r²SCAN", "program": "our DFT code", "energy_above_hull_meV_per_atom": 0, "magnetic_order": "none"}, "notes_on_the_results": {"notes": ["Aligned by the mean electrostatic potential, HSE06's valence-band top lies 0.72 eV below r²SCAN's, and its conduction-band bottom 0.36 eV above r²SCAN's, whose gap is 4.77 eV with the supercell's settings. These values leave out spin–orbit coupling, which narrows the ground state's gap by 0.11 eV. Unless it is said below, a deep level stays put while those edges move, so its depth changes by that edge's shift.", "The formation energies and levels are from single points in our DFT code with r²SCAN, at the same k-point, on the structures that VASP relaxed: the perfect cell's and the defect's at charges of +1, 0, −1, −2 and −3. The elements' energies are our DFT code's too, as the chemical potentials are. The structures, the spins, the orbitals that decide which states count, the changes in the larger supercell and the relaxation that follows a capture are VASP's. So are r²SCAN's own gap and band edges above, and the energy by which the perfect crystal traps a carrier, which therefore compares only roughly with the energies here.", "With r²SCAN, VASP also relaxed the states that are stable or nearly so in a larger supercell, of 200 atoms whose images lie 15.3 Å apart, and corrected them likewise. That changed their energies by 0.00 eV at +1, 0.00 eV at 0, −0.01 eV at −1 and −0.02 eV at −2. The results include those changes, while the structures, the relaxation that follows a capture and any other state's energy are the first cell's. Counting from the valence-band top, the first cell alone gave (+1/0) at 4.49 eV; (0/−1) at 4.89 eV; (−1/−2) at 5.39 eV.", "At a charge of +1, it has 6 O at 2.03 Å, where Hf had 6 O at 2.08 Å. At a charge of 0, with one unpaired electron and 84% of the atoms' spin on one Nb, it has 6 O at 2.05 to 2.10 Å, where Hf had 6 O at 2.08 Å. At a charge of −1, with two unpaired electrons and 85% of the atoms' spin on one Nb, it has 6 O at 2.12 to 2.16 Å, where Hf had 6 O at 2.08 Å. At a charge of −2, with three unpaired electrons and 80% of the atoms' spin on one Nb, it has 6 O at 2.17 Å, where Hf had 6 O at 2.08 Å.", "At a charge of 0 the defect can capture a hole from the valence-band top, which frees 4.49 eV. The atoms then move, by 1.7 amu^½ Å in mass-weighted distance, and give 1.04 eV to phonons, so the emission peaks at 3.44 eV. Of that relaxation, 0.42 eV is the correction for the cell's size, mostly for the ions' polarisation beyond it. The motion and its forces are only those within the cell. By the forces that set off that motion, the phonons' mean energy is 83 meV. That makes the band 0.70 eV wide at half its height in the cold, and 0.72 eV at 300 K. The classical barrier to capture and the Huang–Rhys factor are too sensitive to the small forces that were left on the initial structure to be given. Any error in HSE06's gap passes into these energies. Stiff modes rule the phonons' mean energy, so a Huang–Rhys factor made from it would be a lower bound. This isn't the light of a transition within Nb's own d or f shells, which wasn't calculated. The hole is taken from its band's edge, though by this method it first traps itself in this crystal, by 0.55 eV, which would lower the zero-phonon line by as much. In our tests in GaN, this method's emission peaks were 0.15 to 0.9 eV too low.", "Where Nb has a partly filled d or f shell, its levels are less sure, since r²SCAN misplaces such a shell. At a charge of −3 a state with two unpaired electrons lay lowest in PBEsol, but had some of its charge in a band. So the one that was kept, with no unpaired electrons, may be an excited state, and that charge more stable than it seems.", "O₂ is taken as no richer than at 1000 K and 1 bar, and all else is at 0 K. With the Fermi level less than 3.97 eV above the valence-band top, or less than 0.47 eV below the conduction-band bottom, its energy is below zero, so it would form until it had pushed the Fermi level back."]}, "run_times": {"this_property": ["Our DFT code, r²SCAN single point, 7 runs: from 7 s (20 atoms, 36 k-points) to 4.5 min (80 atoms, 1 k-point, spin-polarised, charged cell) on 4 vCPUs, summing to 15 min.", "Our DFT code, HSE06 single point with band energies (20 atoms, 24 k-points, bands at 5 k-points): 2.0 min on 16 vCPUs (AMD EPYC).", "Our DFT code, r²SCAN single point with band energies (20 atoms, 64 k-points, bands at 4 k-points): 17 s on 4 vCPUs (AMD EPYC).", "Our DFT code, r²SCAN DFPT Γ-point phonons, permittivity and Born charges with their ground state (20 atoms, 36 k-points, further k-points of its own for the field's response): 66 s on 16 vCPUs (AMD EPYC).", "pydefect, finite-size charge corrections, 36 runs: 1 to 3 s each on 4 vCPUs, summing to 77 s.", "Its runs, timed or not, include those on the perfect crystal, and any on an element, but not those behind its hull of competing phases."]}}